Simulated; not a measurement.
{"formula": "TiNbVMo", "space_group": "F-43m", "property": "magnetic ground state among collinear orders", "method": {"name": "r²SCAN", "program": "dft", "known_error": "On metals of V to Ni other than oxides and halides in our tests, it told rightly whether a magnet has a net moment or is an antiferromagnet in 82 of 96, made strong magnets' net moments 14% too large on average, and gave moments to 13 of 22 that have no magnetic order. Its competing phases and elements may have used any of our builds. Put on one zero, their energies agreed within 0.13 meV per atom in nine of ten, but about one magnetic run in fifty ended in another state."}, "notes": ["The moments are spins alone, and a site's is that within a sphere whose radius is about 0.4 of its atom's shortest bond.", "Plain r²SCAN's moments in the antiferromagnetic metals that we tested were about right where the measured ones are large, but 1 to 2 μB too high where those are about 2 μB or less. Plain r²SCAN also gives moments, small or large, to many metals that have no magnetic order."], "caution": "Some of these results are doubtful; see the notes after them.", "values": {"magnetic_order": "antiferromagnetic", "kind_of_order_is_decided_in_this_method": true, "net_moment_μB_per_formula_unit": 0.0, "site_moments_μB": {"Nb": [0.1, -0.1], "V": [1.86, -1.86]}, "list_of_orders": [{"order": "the ground state's order (spins opposed in half of the V–V pairs at 4.52 Å and all at 6.39 Å)", "energy_meV_per_magnetic_atom": -18.0}, {"order": "parallel spins", "energy_meV_per_magnetic_atom": 0}, {"order": "spins opposed in 2/3 of the V–V pairs at 4.52 Å and 1/3 at 6.39 Å", "energy_meV_per_magnetic_atom": 26}, {"order": "spins opposed in 2/3 of the V–V pairs at 4.52 Å and none at 6.39 Å", "energy_meV_per_magnetic_atom": 62}]}, "structure": {"cell": {"a": 6.379}, "sites": [["Ti", "4a", 0, 0, 0], ["Nb", "4b", 0.5, 0.5, 0.5], ["V", "4c", 0.25, 0.25, 0.25], ["Mo", "4d", 0.75, 0.75, 0.75]], "relaxed_in": "r²SCAN", "starting_structure": "a calculated one from the Alexandria database"}, "ground_state": {"method": "r²SCAN", "program": "dft", "energy_above_hull_meV_per_atom": 27}, "notes_on_the_results": {"notes": ["By their coarse meshes of k-points, the list's energies can be several meV off.", "Spins are opposed in half of the V–V pairs at 4.51 Å and in all at 6.38 Å. The spins form alternating (111) layers, 3.7 Å apart.", "This is the lowest state found from six collinear starts. The list's distances and energies, per V, are from rougher runs with fewer k-points, on the structure relaxed from parallel spins. With the two compared states relaxed and with the full k-points, this state lies 24 meV per V below parallel spins. The list leaves out the state without moments, which lies at +327.", "By our own fit to the orders' energies, the couplings compete. So a non-collinear order, which this search leaves out, may be lower.", "In its magnetic order, a distortion strains the crystal by up to 1.1% and shifts atoms by up to 0.01 Å, which is averaged out in the structure that is given."]}}